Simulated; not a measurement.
{"formula": "La2ZnGa", "space_group": "P4/mmm", "property": "optical response and colour of a metal", "method": {"name": "r²SCAN", "program": "dft", "known_error": "In our tests on 21 metals, its reflectance near 633 nm missed the measured one by 4 percentage points in the median, but by 19 to 28 in copper, TiN and AuAl₂, and in an earlier test by 38 in VN."}, "notes": ["The spectrum is that of independent particles, without local fields or spin–orbit coupling. The free electrons' damping isn't calculated, but taken as 0.1 eV. The transitions between bands are smeared by 0.1 eV, and their lifetimes, which would smooth peaks and dips, are left out.", "A reflectance is a flat surface's at normal incidence, and the colour is that of its mirror reflection in daylight. They and ε are means over polarisations. The film is free-standing and has that mean ε, and the sunlight is AM1.5G. The sphere is far smaller than the wavelength, and a value for a range is a mean over photon energy.", "r²SCAN misplaces the f levels of La, so the transitions from or to them are unreliable.", "The lowest plasmon is taken as the first energy at which ε₁ rises through zero with an ε₂ under 2, or under 5 if that zero is sharp. The strongest peak of energy loss can lie far higher. Over 8 eV ε₁ often grazes zero, so the plasmon can be many eV wide, and another zero could have counted. Its energy hasn't been tested against measurement."], "caution": "The crystal's structure or ground state is in some doubt; see the notes after the results.", "values": {"unscreened_plasma_energy_of_free_electrons_eV": 3.23, "least_unscreened_plasma_energy_over_polarisations_eV": 2.96, "polarisation_of_plasmon_and_onset": "along c", "lowest_plasmon_eV": 12.25, "interband_onset_eV": null, "reflectance_percent": {"450 nm": 61, "550 nm": 62, "633 nm": 60, "650 nm": 60}, "permittivity_at_633_nm": {"ε1": -4.7, "ε2": 23}, "interband_ε2": {"0.5 eV": 47, "0.75 eV": 25, "1 eV": 37, "1.25 eV": 44, "1.5 eV": 36, "2 eV": 23, "3 eV": 9.7, "5 eV": 6.3}, "plasmonic_quality_−ε1/ε2_at_633_nm": 0.2, "colour_CIELAB": {"L*": 83, "a*": -2, "b*": 1, "C*": 2}, "sunlight_absorbed_by_an_opaque_piece_percent": 38, "daylight_through_a_10_nm_film_percent": 20, "width_of_hyperbolic_range_eV": 0.0, "absorption_of_a_small_sphere_in_water_um2_per_um3": {"400 to 700 nm": 17, "700 to 1350 nm": 3.8}, "mean_interband_ε2_from_800_to_2500_nm": 37}, "structure": {"cell": {"a": 5.325, "c": 3.769}, "sites": [["La", "2e", 0, 0.5, 0.5], ["Zn", "1a", 0, 0, 0], ["Ga", "1c", 0.5, 0.5, 0]], "relaxed_in": "r²SCAN", "starting_structure": "a calculated one from the Alexandria database"}, "ground_state": {"method": "r²SCAN", "program": "dft", "energy_above_hull_meV_per_atom": 37, "magnetic_order": "none"}, "notes_on_the_results": {"notes": ["The free electrons' plasma energy is 3.23 eV (3.0 across c and 3.7 along c). The plasmon is given for light polarised along c, where the crystal conducts best. That polarisation's ε₁ first rises through zero at 0.69 eV, but with an ε₂ of 18 that is too damped to count as a plasmon. The lowest zero that is sharp, or has little loss, is the plasmon at 12.25 eV.", "Up to 8 eV, the mean ε₂ of the transitions between bands has local peaks of 46 at 1.2 eV and 6.8 at 4.8 eV. For light polarised along c, the ε₂ of the transitions between bands is already over 1 at 0.3 eV, the lowest energy that is looked at, so no onset is given. A clear window, in which it stays under 1 just above the plasmon, is looked for only where the plasmon lies under 5 eV.", "The absorption of a small sphere of it in water has no strong, clear peak between 0.5 and 5 eV, but rises to 80 μm² per μm³ by 5 eV. The sphere's plasmon needs ε₁ near −3.5 and a small ε₂.", "From 0.69 eV to 0.74 eV, ε₁ is negative for one polarisation and positive for another. But to count as hyperbolic it has to be larger in size than ε₂ in both, and no such range is 0.05 eV wide. Within that stretch it comes nearest at 0.70 eV, where ε is −4.5 + 37i across c and 2.0 + 18i along c.", "The remaining notes are on the crystal's structure and ground state.", "Another structure of this formula, one from the Materials Project in space group Fm-3m, lies 12 meV per atom below the crystal."]}, "run_times": {"this_property": ["r²SCAN single point with independent-particle optics (4 atoms, 512 k-points, 78 bands, k·p interpolation between the k-points): 57 s on 4 vCPUs (AMD EPYC)."]}}